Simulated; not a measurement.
{"property": "binding of a point defect to a dislocation", "host": "Ge", "host_structure": "diamond-cubic", "dislocation": "30° Shockley partial", "burgers_vector": "1/6⟨112⟩, 2.32 Å long", "line": "⟨110⟩", "glide_plane": "{111}", "form": "glide set, with its core atoms paired along the line", "defect": "N in place of Ge", "series": ["Substitutes for Ge, and its vacancy, at the 30° Shockley partial in Ge, by defect", "N in place of Ge at the dislocations of Ge, by dislocation", "Substitutional N at the 30° Shockley partial in diamond-cubic elements, by host"], "definition": "The defect's energy in the perfect crystal less that at its best place found at the core, each over the same cell without it, so that a positive value means attraction. The defect is defined by the atoms added and removed, and may take any shape. The main value has the Fermi level at the middle of each method's own gap, and on each side the charge that HSE06 makes stable there, among those found. The cores' own bands keep their filling.", "cell": "A periodic cell of 576 atoms, 16.1 Å long along the line, has two straight dislocations of opposite sign, joined by a ribbon of intrinsic stacking fault. Each lies 19 Å from the nearest other, and the cell was strained to cancel its mean stress, except along the line. One dislocation takes the defect.", "method": "Plane-wave PAW DFT in our DFT code, at 0 K, with no vibrations or spin–orbit coupling. Every run has a cutoff of 330 eV (the middle of its fade, and below the program's default for many elements), with our DFT code's larger frozen core for Ge, and Gaussian smearing of 0.01 eV. r²SCAN relaxed the structures, at its own lattice. The values in HSE06 and a dielectric-dependent r²SCAN hybrid (5.6% exact exchange, which is 1/ε∞ in r²SCAN) are single points on those. Each supercell's energy follows our DFT code's search for lower electronic states, magnetic ones included. The reference is a perfect supercell of 576 atoms with the same length along the line. Forces are under 0.02 eV/Å, at the k-point (¼, ¼, ¼). Charged cells have Kumagai and Oba's correction, with r²SCAN's static permittivity (a mean of 17.7), and the two cells are aligned by the potential at the atoms farthest from the cores. A charge counts only where our own test finds its carriers bound to the defect, and not spread through the cell or along a core. A carrier that only a hybrid's own relaxation would trap is missed.", "search": "At the core the learned potential PET-MAD made 79 relaxations, from unlike sites and from random leaps. At each charge of the main search another learned potential relaxed 59 starts. DFT relaxed 12 structures: the lowest of those and some sites picked for their strain or bonding, and at other charges its own lowest. The perfect crystal was searched likewise, with 9 in DFT.", "known_errors": "This kind of calculation missed its small check against measurements. In Si, r²SCAN binds neutral O 44% and neutral B 90% more strongly than measured, and neutral Au 53% more weakly, though measurements average over sites. A weaker check of sites, mostly against images of nitride alloys, passed with 9 of 10: in eight cases in GaN, AlN and diamond (four from one experiment) r²SCAN puts the solute on the observed side of the core, as its size alone would, and in GaN it picks the dislocation that gathers more Al, but not the one that gathers more Mg. Binding energies in other hosts, and the charge levels, are unchecked. In 15 repeats, a cell with 1.8 times the atoms changed r²SCAN's binding by 0.025 eV (3%) on average, and by up to 0.08 eV (20%) for a charged dopant in GaAs. In 5, a longer line changed it by 0.016 eV (1%) on average. In 29 random cases, two searches from different seeds, one twice as wide and neither with exchanges of atoms, gave main values within 0.05 eV in 25. For a vacancy and an interstitial in SiC they differed by 0.6 and 0.7 eV (19 and 66%). In 6 cases the energy at some charge differed by over 0.1 eV, so the other charges and the levels are less sure. On 67 bindings in 14 semiconductors, r²SCAN in VASP differed by 0.024 eV (2%) on average, and at most by 0.18 eV (43%), for Cu in InP. That leaves out five in which VASP ended in another spin state, and those in which it gave no value. In 58 tests of r²SCAN, PBEsol and RPBE on small cells, these settings gave forces within 0.5% of those at 600 eV with the default cores.", "doubts": ["Some of these results are doubtful; see the notes after them."], "charge": {"at_the_core": -1, "in_the_perfect_crystal": -1}, "binding_energy_eV": {"r²SCAN": 1.18, "HSE06": 1.23, "dielectric-dependent r²SCAN hybrid": 1.2}, "agreement": "All find attraction. They span 0.05 eV, or 4% of their mean size.", "by_charge": {"+1": {"r²SCAN at the core": "3 Ge at 1.93–1.94 Å, 0.0 μB", "r²SCAN in the perfect crystal": "4 Ge at 2.13–2.14 Å, 0.0 μB", "binding_eV": {"r²SCAN": 0.9, "HSE06": 0.88}}, "0": {"r²SCAN at the core": "3 Ge at 1.93 Å, 1.0 μB", "r²SCAN in the perfect crystal": "4 Ge at 2.12–2.15 Å, 1.0 μB", "binding_eV": {"r²SCAN": 1.05, "HSE06": 1.12}}, "−1": {"r²SCAN at the core": "3 Ge at 1.93 Å, 0.0 μB", "r²SCAN in the perfect crystal": "3 Ge at 1.94 Å, 0.0 μB", "binding_eV": {"r²SCAN": 1.18, "HSE06": 1.23}}, "−3": {"r²SCAN at the core": "leaves electrons in a band", "r²SCAN in the perfect crystal": "leaves electrons in a band"}}, "charge_levels": {"about": "Transitions between the charges that count, in eV above the perfect crystal's valence edge, so with no shallow, hydrogen-like ones. HSE06 has only the charges that r²SCAN makes stable in or near its gap, at the core or in the crystal. The core's are given only within the window in which the clean core stays neutral, as judged by the clean array's bands and by opening a bond to trap two carriers.", "r²SCAN": {"crystal's_gap": 0.34, "in_the_perfect_crystal": {"+1/0": 0.11, "0/−1": 0.22}, "window": [0.09, 0.23], "at_the_core": "none found", "binding_eV_with_the_Fermi_level_at_the_window's_ends": [1.04, 1.18]}, "HSE06": {"crystal's_gap": 0.77, "in_the_perfect_crystal": {"+1/0": 0.34, "0/−1": 0.36}, "window": [0.11, 0.61], "at_the_core": {"0/−1": 0.24}, "binding_eV_with_the_Fermi_level_at_the_window's_ends": [0.88, 1.23]}}, "by_place": {"about": "r²SCAN's binding at each unlike place that it relaxed, with the charge +1 there and in the perfect crystal. It leaves out 1 where the defect didn't hold that charge or the other dislocation changed, which may be lower.", "columns": ["x from the core's middle (Å)", "y", "the clean site's volume (% over the crystal's)", "nearest atoms", "binding (eV)"], "rows": [[0.1, 1.0, 1.7, "3 Ge at 1.93–1.94 Å", 0.9], [0.1, 1.0, 2.3, "3 Ge at 1.93–1.94 Å", 0.9], [-1.1, 4.2, -4.8, "4 Ge at 2.06–2.14 Å", 0.76], [11.2, -9.2, 0.1, "4 Ge at 2.13–2.14 Å", 0.0, "between the dislocations"]]}, "structures_in_r²SCAN": {"about": "Of the main states. Atoms are given in Å from the guest, with z along the line, and at the core y normal to {111}. The crystal's nearest neighbours are 2.46 Å apart. A Löwdin charge depends on its basis, and suits only a comparison of the two places.", "clean_core": {"period_ang": 8.03, "in_8.03_ang_of_line": {"rings_of_3_4_5_or_7_atoms": {"5": 3}, "atoms_without_their_four_usual_neighbours": {}}, "shortest_and_longest_bonds_ang": {"Ge–Ge": [2.41, 2.57]}, "least_and_greatest_bond_angle_deg": [90, 126]}, "at_the_core": {"ang_from_the_core's_middle": 1.0, "side": "the extra half-plane's (compressed)", "clean_site's_Voronoi_volume_percent_over_the_crystal's": 2.3, "clean_site's_neighbours": {"Ge": 4}, "electron's_potential_energy_at_the_clean_site_over_the_far_atoms'_eV": 0.11, "nearest_atoms": "3 Ge at 1.93 Å", "ang_off_its_site": 0.73, "host_atoms_that_moved_over_0.3_bonds": 1, "Lowdin_charge_e": -0.77, "moment_added_to_the_cell_muB": 0.0, "charge_correction_eV": 0.04, "atoms": ["N 0.00 0.00 0.00", "Ge 1.69 -0.88 -0.31", "Ge 0.01 1.93 0.02", "Ge -1.70 -0.86 0.32", "Ge -3.10 -0.21 -1.67", "Ge 3.12 -0.21 1.65", "Ge -1.08 2.95 -1.96", "Ge 2.26 2.97 -0.16", "Ge -1.08 2.93 2.06", "Ge -1.72 -3.38 0.77", "Ge 3.09 -0.24 -2.32", "Ge 1.68 -3.41 -0.77", "Ge -3.11 -0.24 2.33", "Ge 1.95 -1.03 3.63", "Ge -1.99 -1.03 -3.73"]}, "in_the_perfect_crystal": {"nearest_atoms": "3 Ge at 1.94 Å", "ang_off_its_site": 0.91, "host_atoms_that_moved_over_0.3_bonds": 0, "Lowdin_charge_e": -0.76, "moment_added_to_the_cell_muB": 0.0, "charge_correction_eV": 0.04, "atoms": ["N 0.00 0.00 0.00", "Ge -1.61 -0.92 0.56", "Ge 0.33 1.83 0.56", "Ge 1.30 -0.92 -1.11", "Ge 1.48 -1.05 2.53", "Ge 0.40 -0.28 -3.30", "Ge -0.76 2.97 -1.33", "Ge -3.05 -0.28 -1.33", "Ge -0.69 2.81 2.66", "Ge -2.88 -0.29 2.66", "Ge -1.76 -3.45 0.73", "Ge 2.67 2.81 0.73", "Ge 1.53 -3.45 -1.15", "Ge 3.76 -0.29 -1.15", "Ge -3.07 2.17 -1.33", "Ge 0.40 2.17 -3.33", "Ge -1.91 -1.10 -3.33"]}}, "notes_on_the_results": {"doubts": ["Atoms over two bonds from the defect moved by up to 1.7 Å, so the core has shifted or been rebuilt, and the value holds for one defect in each 16 Å of line.", "Our DFT code warned of gap_may_close in HSE06 and the dielectric-dependent r²SCAN hybrid."]}, "run_times": ["r²SCAN relaxation of the host alone in the dipole's cell, with a search for lower electronic states, in our DFT code (576 atoms): 397 s on 32 vCPUs (AMD EPYC).", "a search of a defect's sites and shapes, with the learned potential PET-MAD, 2 runs (576 atoms): 235 to 301 s each on 16 vCPUs (AMD EPYC).", "r²SCAN relaxation of the defect in the dipole's cell, with a search for lower electronic states, in our DFT code, 12 runs (576 atoms): 30 to 84 s each on one H100.", "relaxations with a learned potential, and not DFT, 8 runs (576 atoms): 5 to 14 s each on one shared H100.", "r²SCAN relaxation of the host after the guest has left, in the dipole's cell, with a search for lower electronic states, in our DFT code, 4 runs (576 atoms): 31 to 37 s each on one H100.", "HSE06 single point of the defect in the dipole's cell, with a search for lower electronic states, in our DFT code, 4 runs (576 atoms): 52 to 61 s each on one H100.", "HSE06 single point of the host alone in the dipole's cell, with a search for lower electronic states, in our DFT code (576 atoms): 48 s on one H200.", "r²SCAN relaxation of carriers that the clean core traps, in the dipole's cell, with a search for lower electronic states, in our DFT code, 2 runs (576 atoms): 408 to 462 s each on 32 vCPUs (AMD EPYC).", "dielectric-dependent r²SCAN hybrid single point of the defect in the dipole's cell, with a search for lower electronic states, in our DFT code (576 atoms): 70 s on one H100.", "dielectric-dependent r²SCAN hybrid single point of the host alone in the dipole's cell, with a search for lower electronic states, in our DFT code (576 atoms): 66 s on one H200.", "r²SCAN relaxation of the host alone in the perfect supercell, with a search for lower electronic states, in our DFT code (576 atoms): 359 s on 32 vCPUs (AMD EPYC).", "r²SCAN relaxation of the defect in the perfect supercell, with a search for lower electronic states, in our DFT code, 9 runs (576 atoms): 29 to 76 s each on one H100.", "HSE06 single point of the defect in the perfect supercell, with a search for lower electronic states, in our DFT code, 3 runs (576 atoms): 48 to 54 s each on one H100.", "HSE06 single point of the host alone in the perfect supercell, with a search for lower electronic states, in our DFT code (576 atoms): 46 s on one H200.", "dielectric-dependent r²SCAN hybrid single point of the defect in the perfect supercell, with a search for lower electronic states, in our DFT code (576 atoms): 67 s on one H100.", "dielectric-dependent r²SCAN hybrid single point of the host alone in the perfect supercell, with a search for lower electronic states, in our DFT code (576 atoms): 62 s on one H200."]}